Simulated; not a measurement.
{"formula": "CuIn4SbS8", "space_group": "R3m", "property": "electric field gradients and quadrupole couplings", "method": {"name": "r²SCAN", "program": "dft", "known_error": "In our tests on 74 crystals, 83 quadrupole couplings of various elements lay typically 10% from the measured ones, and within 25% four times in five, though small ones can be far off."}, "notes": ["The gradients are for atoms at rest. Vzz is the tensor's principal value of largest size. A coupling is the size of eQVzz/h, for the isotope's tabulated quadrupole moment Q (Stone, IAEA, INDC(NDS)-0833, 2021). A site's number counts its element's sites in the structure's order.", "Spin–orbit coupling is left out, which can move the gradients at and beside In and Sb. In our tests it moved some heavy elements' by next to nothing, and Bi's in Bi₂Se₃ by over half.", "The remaining notes are on the crystal's structure and ground state.", "r²SCAN puts Cu's and Ag's filled d levels too high, so such a compound's gap is typically 0.6 to 1.1 eV too narrow, and can close."], "structure": {"cell": {"a": 7.677, "c": 18.635}, "sites": [["Cu", "3a", 0, 0, 0], ["In", "3a", 0, 0, 0.2478], ["In", "9b", 0.1744, 0.8256, 0.4564], ["Sb", "3a", 0, 0, 0.6308], ["S", "3a", 0, 0, 0.3829], ["S", "3a", 0, 0, 0.8722], ["S", "9b", 0.1666, 0.8334, 0.7108], ["S", "9b", 0.1738, 0.8262, 0.201]], "relaxed_in": "r²SCAN", "starting_structure": "a calculated one from the Alexandria database"}, "values": {"sites": {"Cu": {"Vzz_1e21_V_per_m2": -0.67, "asymmetry": 0.0, "Vzz_axis": "along c (towards a neighbouring S)", "isotope": "63Cu", "quadrupole_coupling_size_MHz": 3.58, "highest_NQR_line_MHz": 1.79}, "In1": {"Vzz_1e21_V_per_m2": -0.39, "asymmetry": 0.0, "isotope": "115In", "quadrupole_coupling_size_MHz": 7.34, "highest_NQR_line_MHz": 1.22}, "In2": {"Vzz_1e21_V_per_m2": -0.98, "asymmetry": 0.53, "isotope": "115In", "quadrupole_coupling_size_MHz": 18.3, "highest_NQR_line_MHz": 2.98}, "Sb": {"Vzz_1e21_V_per_m2": -3.15, "asymmetry": 0.0, "isotope": "121Sb", "quadrupole_coupling_size_MHz": 41.3, "highest_NQR_line_MHz": 12.4}, "S1": {"Vzz_1e21_V_per_m2": 7.63, "asymmetry": 0.0, "isotope": "33S", "quadrupole_coupling_size_MHz": 12.8, "highest_NQR_line_MHz": 6.4}, "S2": {"Vzz_1e21_V_per_m2": 1.45, "asymmetry": 0.0, "isotope": "33S", "quadrupole_coupling_size_MHz": 2.44, "highest_NQR_line_MHz": 1.22}, "S3": {"Vzz_1e21_V_per_m2": 2.92, "asymmetry": 0.28, "isotope": "33S", "quadrupole_coupling_size_MHz": 4.9, "highest_NQR_line_MHz": 2.48}, "S4": {"Vzz_1e21_V_per_m2": 7.79, "asymmetry": 0.4, "isotope": "33S", "quadrupole_coupling_size_MHz": 13.1, "highest_NQR_line_MHz": 6.7}}}, "ground_state": {"method": "r²SCAN", "program": "dft", "energy_above_hull_meV_per_atom": 39, "magnetic_order": "none"}, "notes_on_the_results": {"notes": ["By Löwdin's projections, Cu's d orbitals hold 9.80 electrons, and dxy + dx²−y² − (dxz + dyz)/2 − dz² is 0.00, with z along the axis of Vzz. These counts move charge from anions to cations, so they compare only between sites with like neighbours, and to about 0.03 electron. A positive imbalance makes Vzz more positive, but uneven p orbitals, which aren't counted, often outweigh it.", "At In1, In2, Sb, S1, S2, S3 and S4, a coarser mesh of k-points may change the gradient by up to a quarter, or by 0.04 × 10²¹ V/m² where it is small."]}, "run_times": {"this_property": ["r²SCAN single point with electric field gradients, 2 runs (14 atoms): 11 s (7×7×7 k-mesh) and 19 s (676 k-points) on 16 vCPUs (AMD EPYC).", "r²SCAN single point (14 atoms, 7×7×7 k-mesh): 17 s on 16 vCPUs (AMD EPYC).", "Together these used 13 vCPU-minutes."]}}